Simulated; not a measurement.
{"formula": "NiF4", "space_group": "C2/m", "property": "relaxed structure and formation energy", "method": {"name": "r²SCAN+U+rVV10 (U = 2.4 eV on Ni)", "program": "dft", "known_error": "On oxides and halides with a U in our tests, it missed measured formation enthalpies by 0.03 eV per atom and volumes by 2% on average; but in 131 F-rich crystals, r²SCAN+rVV10, mostly without a U, made every volume smaller than the measured one, by 6% on average. Its competing phases and elements may have used any of our builds. Put on one zero, their energies agreed within 0.13 meV per atom in nine of ten, but about one magnetic run in fifty ended in another state."}, "notes": ["A learned potential took the relaxation's first steps, and DFT finished it. No distortion of lower symmetry was looked for, except any that an order of spins or orbitals brings, so the crystal may be unstable against one.", "The hull is built from a list of measured and predicted phases of these elements, in the same method. Most of those were relaxed by a learned potential and then loosely by DFT, which in a few left the potential's cell as it was.", "The energies of the metals with a U, and of O₂, F₂ and Cl₂, each have a shift that is fitted to measured formation enthalpies.", "In our tests on fluorides of Cr and Co, the method favoured the metal's higher valence by about 0.2 eV per metal atom, which bears on the energy above the hull.", "A label such as F1 counts that element's sites, in the structure's order.", "The formation energy is relative to Ni's fitted energy and F₂'s fitted energy.", "In our tests on five chlorides and bromides, the gap in r²SCAN with a U was up to 1.5 eV too narrow. We have tested no fluoride, whose gap may be several eV too narrow.", "r²SCAN+U+rVV10 can choose the wrong magnetic order, or give one to a crystal that really has none."], "caution": "Some of these results are doubtful; see the notes after them.", "structure": {"cell": {"a": 5.3, "b": 3.057, "c": 7.712, "beta": 98.38}, "sites": [["Ni", "2a", 0, 0, 0], ["F", "4i", 0.3063, 0, 0.873], ["F", "4i", 0.4612, 0, 0.5832]], "relaxed_in": "r²SCAN+U+rVV10 (U = 2.4 eV on Ni)", "before_relaxation": {"source": "a calculated one from the Alexandria database", "space_group": "C2/m", "cell": {"a": 5.406, "b": 3.105, "c": 7.965, "beta": 95.86}, "sites": [["Ni", "2a", 0, 0, 0], ["F", "4i", 0.3149, 0, 0.878], ["F", "4i", 0.4593, 0, 0.5827]]}}, "values": {"formation_energy_eV_per_atom": -1.335, "energy_above_hull_meV_per_atom": 140, "band_gap_eV": 3.82, "gap_is_direct": true, "least_direct_gap_eV": 3.82, "density_g_per_cm3": 3.62, "volume_Å3_per_atom": 12.36, "magnetic_order": "ferromagnetic", "kind_of_order_is_decided_in_this_method": false, "net_moment_μB_per_formula_unit": 2.0, "dimensions_of_bonding": 2, "is_polar": false, "nearest_neighbours_Å": {"F–F": 1.4, "Ni–F": 2.01}, "neighbours": {"Ni": "6 F at 2.01 Å [NiF₆ octahedron, angles 81 to 99°]", "F1": "3 Ni at 2.01 Å", "F2": "1 F at 1.40 Å"}, "shortest_distances_of_other_pairs_Å": {"Ni–Ni": 3.06}, "lowest_mixture_of_other_formulas": [{"formula": "NiF3", "space_group": "R-3", "share_of_atoms": 0.8, "formation_energy_eV_per_atom": -1.844, "structure_is_from": "the Materials Project"}, {"formula": "F2", "share_of_atoms": 0.2}], "energy_above_that_mixture_meV_per_atom": 140}, "notes_on_the_results": {"notes": ["Through its 6 F, Ni shares edges with 6 Ni.", "The strongest bonds, judged by their lengths, form layers and separate F₂ groups, and the shortest contact between those is F–F at 2.49 Å.", "Another structure of this formula, one built by analogy in space group I4_1md, lies 77 meV per atom below the crystal. That structure has a formation energy of −1.413 eV per atom and 10.4 Å³ per atom, and is listed with 10 atoms in its primitive cell. On its own mesh of k-points, that structure's gap is 0.9 eV in r²SCAN+U+rVV10 (a full calculation, which looks between those k-points, may find it up to 1 eV narrower, or closed).", "The magnetic order is undecided, since the lowest states are too close to rank with confidence.", "Occupations of the d shells' natural orbitals, out of 1 for each spin, with U = 2.4 eV on Ni: Ni, majority 1.00 × 5 and minority 1.00 × 3, 0.10 × 2.", "The band gap is direct, at the zone-boundary point k = (0, 0, 0.5). Both edges of the gap belong to the majority spin. The valence bands are as high at Γ, to within 0.01 eV. Here k is in the reciprocal axes of the conventional cell."]}, "run_times": {"relaxation_and_ground_state": ["The learned potential PET-OMat, first guess at the structure, which DFT may not use (5 atoms): 12 s on 4 vCPUs (AMD EPYC).", "r²SCAN+U+rVV10 single point, 13 runs: from 6 s (5 atoms, 144 k-points, spin-polarised, light settings) to 12 s (10 atoms, 96 k-points, spin-polarised, light settings) on 4 vCPUs (AMD EPYC), summing to 1.7 min.", "r²SCAN+U+rVV10 single point, 5 runs (spin-polarised, light settings): from 5 s (20 atoms, 36 k-points) to 8 s (20 atoms, 60 k-points) on 16 vCPUs (AMD EPYC), summing to 31 s.", "r²SCAN+U+rVV10 relaxation, 2 runs (5 atoms, spin-polarised): 13 s (144 k-points, 2 steps) and 27 s (120 k-points, 10 steps) on 4 vCPUs (AMD EPYC).", "r²SCAN+U+rVV10 relaxation, 2 runs (spin-polarised, 2 steps): 10 s (5 atoms, 576 k-points) and 12 s (10 atoms, 288 k-points) on 16 vCPUs (AMD EPYC).", "r²SCAN+U+rVV10 single point with band energies (5 atoms, 576 k-points, bands at 253 k-points, spin-polarised): 11 s on 16 vCPUs (AMD EPYC).", "r²SCAN+U+rVV10 single point with band energies (5 atoms, 576 k-points, bands at 10 k-points, spin-polarised): 12 s on 4 vCPUs (AMD EPYC).", "Together these used 28 vCPU-minutes."]}}